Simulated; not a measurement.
{"formula": "BaCu4S3", "space_group": "Cmcm", "property": "point defect", "of": {"defect": "N on S's site", "site": ["S", "4c", 0, 0.9422, 0.25]}, "method": {"name": "r²SCAN supercell at one k-point, searched from several starting structures in PBEsol, corrected for its size, and set against HSE06's band edges", "program": "VASP 6.6.1, with our DFT code for the band edges and the permittivity, and pydefect 0.10.1 for the correction", "known_error": "Twenty-four acceptors' levels were 0.26 eV from measured ones on average, and mostly too deep; formation energies were 0.5 eV off for Schottky and Frenkel pairs, nearly all in halides, and a like calculation of neutral oxygen vacancies was 0.8 eV off."}, "notes": ["Only the nearest neighbours are listed, so longer bonds may be left out.", "The remaining notes are on the crystal's structure and ground state.", "r²SCAN puts Cu's and Ag's filled d levels too high, so such a compound's gap is typically 0.6 to 1.1 eV too narrow, and can close."], "caution": "Some of these results are doubtful; see the notes after them.", "structure": {"cell": {"a": 3.93, "b": 14.476, "c": 10.099}, "sites": [["Ba", "4c", 0, 0.2544, 0.25], ["Cu", "8f", 0, 0.092, 0.5218], ["Cu", "8f", 0, 0.5026, 0.1267], ["S", "4c", 0, 0.9422, 0.25], ["S", "8f", 0, 0.3504, 0.5513]], "relaxed_in": "r²SCAN", "starting_structure": "a measured one from the Crystallography Open Database"}, "values": {"stable_charges": null, "transition_levels": null, "formation_energy_with_fermi_level_at_valence_band_top_eV": null, "formation_energy_with_fermi_level_in_mid_gap_eV": null}, "ground_state": {"method": "r²SCAN", "program": "our DFT code", "energy_above_hull_meV_per_atom": 9, "magnetic_order": "none"}, "notes_on_the_results": {"notes": ["Charges from +1 to −1 were calculated, in a supercell of 80 atoms whose images lie 10.1 Å apart. There, at one mean-value k-point, away from Γ, VASP relaxed eleven defect structures with PBEsol, and then, with r²SCAN, the best at each charge that the defect held. A relaxation stops, often at its first step in the second functional, once it is predicted to gain under 4 meV more in the first or 8 meV in the second, and that gain is counted. One that runs out of steps may have up to 50 meV left. The size correction (after Kumagai and Oba) uses a static permittivity of 14 to 29 by axis, from our DFT code's perturbation theory with r²SCAN. That functional gives this crystal a direct gap of only 0.46 eV, so the permittivity is a rough one, from a coarse k-mesh that avoids the points of high symmetry. Of two sites it is on the one that is lowest at a charge of −1, by 0.28 eV in PBEsol. Its other charges were started only there, and on another site its levels may differ.", "The band edges are HSE06's, by our DFT code, 0.9 eV apart. Aligned by the mean electrostatic potential, HSE06's valence-band top lies 0.63 eV below r²SCAN's, and its conduction-band bottom 0.08 eV above r²SCAN's, whose gap is 0.18 eV with the supercell's settings. Unless it is said below, a deep level stays put while those edges move, so its depth changes by that edge's shift.", "The defect's levels aren't settled, since the perfect crystal itself gains by the distortion that the defect sets off.", "What follows is what came out all the same, and none of it is settled. Started from the distortion around one of the defect's states, the perfect supercell falls by 0.13 eV in PBEsol, and each state's energy may hold a gain of that kind. As the Fermi level rises through the gap, the defect's charge goes from 0 to −1. (0/−1) lies 0.02 eV above the valence-band top and 0.87 eV below the conduction-band bottom. At a charge of 0 the hole has a wide orbital made of the band's own states, so that hole's energy is counted from the valence-band top, and moves with it from r²SCAN to HSE06.", "At a charge of −1, it has 4 Cu at 1.90 to 2.06 Å and 2 Ba at 2.85 to 2.94 Å, where S had 6 Cu at 2.36 to 2.48 Å and 2 Ba at 3.35 Å (of which 2 Cu are now 2.86 to 3.00 Å away), and lies 0.4 Å off the site, and 2 Cu atoms have moved 1.0 to 1.1 Å towards the defect's site. At a charge of 0, with one unpaired electron, it has 4 Cu at 1.91 to 2.02 Å and 2 Ba at 2.95 to 2.99 Å, where S had 6 Cu at 2.36 to 2.48 Å and 2 Ba at 3.35 Å (of which 2 Cu are now 2.89 to 2.95 Å away), and lies 0.4 Å off the site, and 2 Cu atoms have moved 1.0 to 1.1 Å towards the defect's site.", "Formation energy, not settled: 2.64 eV with the Fermi level in mid-gap (3.06 eV at the valence-band top and 2.20 eV at the conduction-band bottom), under the conditions of growth that favour the defect most, with chemical potentials, counted from the elements at 0 K, of −1.03 eV for N and −0.73 eV for S, in equilibrium with elemental Cu, N₂ gas at 1000 K and 1 bar, solid BaCu₃S₃ from Alexandria and solid BaCu₂S₂ from our own calculations. These energies put the crystal 9 meV per atom above its competing phases of other formulas, which is within the functional's error, so it is taken as level with them, which narrows the chemical potentials' range or fixes them."]}, "run_times": {"this_property": ["Our DFT code, r²SCAN single point (16 atoms, 48 k-points): 18 s on 4 vCPUs (AMD EPYC).", "Our DFT code, HSE06 single point with band energies (16 atoms, 81 k-points, bands at 1 k-point): 3.9 min on 16 vCPUs (AMD EPYC).", "Our DFT code, HSE06 single point (16 atoms, 81 k-points): 3.2 min on 16 vCPUs (AMD EPYC).", "Our DFT code, r²SCAN single point with band energies (16 atoms, 81 k-points, bands at 4 k-points): 20 s on 4 vCPUs (AMD EPYC).", "Our DFT code, r²SCAN DFPT permittivity and Born charges with their ground state (16 atoms, 48 k-points): 6.2 min on 16 vCPUs (AMD EPYC).", "Our DFT code, r²SCAN DFPT Γ-point phonons with their ground state (16 atoms, 48 k-points): 50 min on 16 vCPUs (AMD EPYC).", "pydefect, finite-size charge corrections, 10 runs: 2 to 3 s each on 4 vCPUs (AMD EPYC), summing to 22 s.", "Its runs, timed or not, include those on the perfect crystal, and any on an element, but not those behind its hull of competing phases."]}}